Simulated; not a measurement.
{"formula": "P2N6H10S", "space_group": "P2_1/c", "property": "point defect", "of": {"defect": "F on S's site"}, "method": {"name": "r²SCAN+rVV10 supercell at one k-point, searched from several starting structures in PBEsol, corrected for its size, and set against HSE06's band edges", "program": "VASP 6.6.1, with our DFT code for the band edges and the permittivity, and pydefect 0.10.1 for the correction"}, "notes": ["Charges from +1 to −1 were calculated, in a supercell of 152 atoms whose images lie 11.7 Å apart. There, at one mean-value k-point, away from Γ, VASP relaxed eleven defect structures with PBEsol, and then, with r²SCAN+rVV10, the best at each charge that the defect held. A relaxation stops, often at its first step in the second functional, once it is predicted to gain under 4 meV more in the first or 8 meV in the second, and that gain is counted. One that runs out of steps may have up to 50 meV left. The size correction (after Kumagai and Oba) uses a static permittivity of 4.4 to 6.3 by axis.", "The remaining notes are on the crystal's structure and ground state.", "In a crystal of molecules, the gap in r²SCAN+rVV10 was typically 35 to 45% narrower than by G₀W₀ in our tests."], "caution": "Some of these results are doubtful; see the notes after them.", "structure": {"cell": {"a": 9.954, "b": 7.555, "c": 9.862, "beta": 107.38}, "sites": [["P", "4e", 0.1345, 0.0851, 0.2152], ["P", "4e", 0.3074, 0.6985, 0.6583], ["N", "4e", 0.0125, 0.5631, 0.2424], ["N", "4e", 0.0803, 0.2203, 0.0761], ["N", "4e", 0.1689, 0.6159, 0.6813], ["N", "4e", 0.2995, 0.5895, 0.1267], ["N", "4e", 0.339, 0.6026, 0.523], ["N", "4e", 0.4389, 0.6881, 0.8076], ["H", "4e", -0.0053, 0.1758, -0.0031], ["H", "4e", 0.0186, 0.0389, 0.6769], ["H", "4e", 0.0581, 0.6766, 0.2208], ["H", "4e", 0.1569, 0.242, 0.5329], ["H", "4e", 0.2691, 0.542, 0.0261], ["H", "4e", 0.263, 0.5242, 0.4601], ["H", "4e", 0.2971, 0.4998, 0.2027], ["H", "4e", 0.3993, 0.6631, 0.4693], ["H", "4e", 0.4516, 0.5649, 0.8517], ["H", "4e", 0.4687, 0.2347, 0.7032], ["S", "4e", 0.2975, 0.2078, 0.3538]], "relaxed_in": "r²SCAN+rVV10", "starting_structure": "a calculated one from the Materials Project"}, "values": {"host_band_gap_eV": 5.65, "stable_charges": [1, -1], "transition_levels": [{"charges": "+1/-1", "above_valence_band_eV": 2.94, "below_conduction_band_eV": 2.71}], "formation_energy_with_fermi_level_at_valence_band_top_eV": {"+1": -1.2, "0": 2.37, "-1": 4.69}, "formation_energy_with_fermi_level_in_mid_gap_eV": 1.63, "growth_for_these_energies": {"chemical_potentials_from_elements_at_0_K_eV": {"F": -4.14, "S": -0.88}, "in_equilibrium_with": ["elemental P", "solid P₃N₉H₁₂ from the Materials Project", "solid PN₃H₆S from the Materials Project", "solid NH₄F·NH₃ from the Materials Project", "solid (NH₄)₂S from OQMD"]}}, "ground_state": {"method": "r²SCAN+rVV10", "program": "our DFT code", "energy_above_hull_meV_per_atom": 0, "magnetic_order": "none"}, "notes_on_the_results": {"notes": ["Aligned by the mean electrostatic potential, HSE06's valence-band top lies 0.50 eV below r²SCAN+rVV10's, and its conduction-band bottom 0.39 eV above r²SCAN+rVV10's, whose gap is 4.76 eV with the supercell's settings. Unless it is said below, a deep level stays put while those edges move, so its depth changes by that edge's shift.", "The level (+1/−1) takes more than one electron at once (negative U), and there the charge 0 lies 0.62 eV higher.", "At a charge of +1, it has 1 P at 1.59 Å, where S had 1 P at 2.01 Å, and lies 0.6 Å off the site. At a charge of −1, it has 5 H at 1.73 to 1.94 Å, where S had 1 P at 2.01 Å (of which 1 P is now 3.25 Å away), and lies 1.3 Å off the site, and one H atom has moved 1.8 Å towards the defect's site.", "By these energies the crystal can't form from H₂ and N₂ at 1000 K and 1 bar (−0.71 eV for H and −1.03 eV for N), so the growth that needs the least of those gases is taken, whether or not it is the best.", "With the Fermi level less than 1.20 eV above the valence-band top, or less than 0.96 eV below the conduction-band bottom, its energy is below zero, so it would form until it had pushed the Fermi level back.", "Only the nearest neighbours are listed, so longer bonds may be left out. HSE06 often makes so wide a gap too narrow, by a few tenths of an eV or, in the widest, by over 2 eV, so levels may lie further from one edge or both than is given, and one just inside the true gap may be missed. The edges' error also passes into the formation energies of charged states, and of those with a shallow or localised carrier."], "on_the_method": {"known_error": "Twenty donors' levels were 0.15 eV from measured ones on average, but the seven deeper than 0.1 eV were 0.4 off and the worst 1.4; formation energies were 0.5 eV off for Schottky and Frenkel pairs, nearly all in halides, and a like calculation of neutral oxygen vacancies was 0.8 eV off."}}, "run_times": {"this_property": ["Our DFT code, r²SCAN single point, 2 runs (76 atoms): 9 s (18 k-points) and 29 s (60 k-points) on 16 vCPUs (Intel Xeon).", "Our DFT code, r²SCAN single point with band energies, 3 runs (76 atoms): from 8 s (18 k-points, bands at 5 k-points) to 42 s (18 k-points, bands at 68 k-points) on 16 vCPUs, summing to 73 s.", "Our DFT code, HSE06 single point (76 atoms, 8 k-points): 89 s on 32 vCPUs (Intel Xeon).", "Our DFT code, r²SCAN DFPT Γ-point phonons, permittivity and Born charges with their ground state (76 atoms, 18 k-points, further k-points of its own for the field's response): 4.8 min on 16 vCPUs (Intel Xeon).", "pydefect, finite-size charge corrections, 16 runs: 2 to 3 s each on 4 vCPUs (Intel Xeon), summing to 34 s.", "Its runs, timed or not, include those on the perfect crystal, and any on an element, but not those behind its hull of competing phases."]}}